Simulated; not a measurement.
{"material": "amorphous Al₀.₇Sm₀.₃O₁.₅ on SiGe", "family": "amorphous insulators on silicon, germanium and other cubic channels", "design": {"channel": "SiGe", "host": "Al", "guest": "Sm", "share": 0.3, "nitrogen": 0}, "what": "one periodic stack of amorphous Al₀.₇Sm₀.₃O₁.₅ and SiGe(001), with two interfaces", "formula": "Al35Sm15Ge44O91Si44", "method": "A stack is periodic, with two abrupt interfaces on SiGe(001), and has no native oxide, interlayer, hydrogen or fixed charge. The insulator has just enough extra anions to take the electrons of the faces' cut bonds. The channel is an unstrained, ordered cell of eight atoms, and not a random alloy. The insulator was melted and quenched between the faces by the learned potential PET-MAD, with every mass set to 25 u, under restraints that keep the channel whole, its back bonds free of anions, the anions apart and the film unpolarised. Then r²SCAN relaxed it for up to about eight steps at one k-point, with the channel's inner planes held, and lined up the two sides by the potentials at their atoms. The insulator's edges are medians over 6 cells of the glass alone, which PET-MAD quenched and r²SCAN relaxed. They are from PBE0 with 1/ε∞ of exact exchange, in one snapshot of PET-MAD's zero-point and 300 K vibrations. The channel's edges are HSE06's at r²SCAN's lattice, with the valence edge raised as spin–orbit coupling raises r²SCAN's. The code is our DFT code, but for the channel's lattice and spin–orbit shift and the glass's ε∞, which are VASP's.", "check_against_measurements": {"summary": "This method failed its check, against internal photoemission from one group on 12 channels and photoemission from seven groups on silicon. Between channels, a change in the insulator's conduction edge over the channel's valence edge was 0.68 eV off (root mean square), where 0.5 was allowed and predicting no change gives 0.70. A change of insulator was 0.69 eV off for electrons, against 0.64, and 0.87 for holes, against 0.92. Without silica, both were about twice as far off as predicting no change. Against internal photoemission, the conduction edges of insulators other than silica lay 0.5 eV too low on silicon, on average, and 0.5 eV too high on germanium. Barriers for holes were 0.7 eV too high on average, and Al₂O₃'s and HfO₂'s on silicon 0.9 to 2.3 eV too high. Nine of the alloy channels weren't compared, SiGe among them. The channel's gap, which the barrier for electrons subtracts, is unchecked, as are the density, the permittivity and the bonds.", "properties": {}}, "known_limit": "Where our DFT code holds a lanthanide's 4f shell in the core, it uses pslibrary's PAW files with an added f projector. That projector was set by agreement with VASP, so a repeat in VASP isn't wholly independent.", "caveats": ["The potential feels no long-range field, and it sets where the ions near the interface end up, and so the interface's dipole. Melting eight pairs again in r²SCAN moved their mean barriers by up to 0.7 eV, and the standard errors leave that out.", "A stack has a gap if r²SCAN gives it over 0.3 eV at its one k-point. The others are averaged in, and the mean is unsound if they are the majority.", "The learned potential treated Sm as Y. DFT has Sm with its 4f shell in the core, so the edges leave out any 4f levels.", "By our own rule, a cell is partly crystallised if its cations' strongest Bragg peak is over half a perfect crystal's. Glassy ones have 0.15 to 0.4 of it, and some lie between.", "The hybrid's gaps of these glasses can miss those of real films by about 2 eV either way. Silica's is 9.9 eV against a measured 8.9 (Afanas'ev and Stesmans, 2000)."], "this_stack": {"electron_barrier_ev": 2.529, "hole_barrier_ev": 3.174, "r2scan_gap_at_one_k_point_ev": 1.143}, "mean_of_all_stacks": {"electron_barrier_ev": 2.265, "hole_barrier_ev": 3.437, "percent_with_a_gap": 90.0}, "partly_crystallised": false, "strongest_bragg_peak_of_the_cations": 0.181, "mean_atom_of_the_channel_faces": {"bonds_to_insulator_anions": 2.0, "bonds_to_insulator_cations": 0.0, "bonds_along_the_face": 0.0, "share_with_under_four_bonds": 0.0}, "largest_force_left_ev_angstrom": 0.275, "quench_ps": 13.8, "structure_from_learned_potential": {"lattice_angstrom": [[11.106, 0.0, 0.0], [0.0, 11.106, 0.0], [0.0, 0.0, 31.42]], "sites_fractional": [["Si", 0.9844, 0.9826, 0.4373], ["Ge", 0.2821, 0.2921, 0.4446], ["Si", 0.0229, 0.5419, 0.4464], ["Ge", 0.2328, 0.7572, 0.4391], ["Si", 0.541, 0.0387, 0.4464], ["Ge", 0.7373, 0.2552, 0.4334], ["Si", 0.4947, 0.4915, 0.4357], ["Ge", 0.7642, 0.7885, 0.448], ["Si", 0.124, 0.3909, 0.4024], ["Ge", 0.3866, 0.1326, 0.4026], ["Si", 0.1146, 0.8787, 0.3923], ["Ge", 0.3806, 0.6355, 0.3983], ["Si", 0.6143, 0.38, 0.3902], ["Ge", 0.8824, 0.129, 0.396], ["Si", 0.6255, 0.8925, 0.3996], ["Ge", 0.8754, 0.6337, 0.4017], ["Si", 0.0099, 0.2577, 0.3555], ["Ge", 0.2524, 0.0072, 0.3554], ["Si", 0.9988, 0.7467, 0.3523], ["Ge", 0.2489, 0.5075, 0.3546], ["Si", 0.4993, 0.246, 0.3514], ["Ge", 0.7511, 0.0055, 0.3526], ["Si", 0.508, 0.7578, 0.3552], ["Ge", 0.7516, 0.507, 0.354], ["Si", 0.1223, 0.125, 0.3093], ["Ge", 0.3778, 0.375, 0.3093], ["Si", 0.1223, 0.625, 0.3093], ["Ge", 0.3778, 0.875, 0.3093], ["Si", 0.6223, 0.125, 0.3093], ["Ge", 0.8778, 0.375, 0.3093], ["Si", 0.6223, 0.625, 0.3093], ["Ge", 0.8778, 0.875, 0.3093], ["Si", 0.0027, 0.0, 0.2651], ["Ge", 0.2472, 0.25, 0.2651], ["Si", 0.0027, 0.5, 0.2651], ["Ge", 0.2472, 0.75, 0.2651], ["Si", 0.5027, 0.0, 0.2651], ["Ge", 0.7472, 0.25, 0.2651], ["Si", 0.5027, 0.5, 0.2651], ["Ge", 0.7472, 0.75, 0.2651], ["Si", 0.1223, 0.375, 0.2209], ["Ge", 0.3778, 0.125, 0.2209], ["Si", 0.1223, 0.875, 0.2209], ["Ge", 0.3778, 0.625, 0.2209], ["Si", 0.6223, 0.375, 0.2209], ["Ge", 0.8778, 0.125, 0.2209], ["Si", 0.6223, 0.875, 0.2209], ["Ge", 0.8778, 0.625, 0.2209], ["Si", 0.0027, 0.25, 0.1767], ["Ge", 0.2472, 0.0, 0.1767], ["Si", 0.0027, 0.75, 0.1767], ["Ge", 0.2472, 0.5, 0.1767], ["Si", 0.5027, 0.25, 0.1767], ["Ge", 0.7472, 0.0, 0.1767], ["Si", 0.5027, 0.75, 0.1767], ["Ge", 0.7472, 0.5, 0.1767], ["Si", 0.1223, 0.125, 0.1326], ["Ge", 0.3778, 0.375, 0.1326], ["Si", 0.1223, 0.625, 0.1326], ["Ge", 0.3778, 0.875, 0.1326], ["Si", 0.6223, 0.125, 0.1326], ["Ge", 0.8778, 0.375, 0.1326], ["Si", 0.6223, 0.625, 0.1326], ["Ge", 0.8778, 0.875, 0.1326], ["Si", 0.9956, 0.007, 0.0905], ["Ge", 0.251, 0.2465, 0.0885], ["Si", 0.003, 0.4997, 0.0853], ["Ge", 0.2479, 0.7459, 0.0869], ["Si", 0.5037, 0.9995, 0.0881], ["Ge", 0.7452, 0.2529, 0.0856], ["Si", 0.4997, 0.5024, 0.0872], ["Ge", 0.755, 0.741, 0.0872], ["Si", 0.1248, 0.3675, 0.0441], ["Ge", 0.3901, 0.1317, 0.0429], ["Si", 0.1117, 0.8783, 0.0496], ["Ge", 0.3755, 0.6204, 0.0398], ["Si", 0.6164, 0.3795, 0.0411], ["Ge", 0.8823, 0.1304, 0.0424], ["Si", 0.6224, 0.8669, 0.0473], ["Ge", 0.8798, 0.6184, 0.0357], ["Si", 0.0247, 0.2357, 0.9972], ["Ge", 0.225, 0.0235, 0.0099], ["Si", 0.9851, 0.7809, 0.9996], ["Ge", 0.2643, 0.4638, 0.9958], ["Si", 0.4891, 0.2706, 0.9943], ["Ge", 0.7612, 0.9802, 0.0044], ["Si", 0.5184, 0.7387, 0.0005], ["Ge", 0.7161, 0.5155, 0.9892], ["Al", 0.1536, 0.0552, 0.9168], ["O", 0.1514, 0.2571, 0.5713], ["O", 0.6248, 0.3529, 0.8583], ["O", 0.2064, 0.2301, 0.799], ["O", 0.4811, 0.6616, 0.5351], ["Sm", 0.4752, 0.4538, 0.8269], ["O", 0.8082, 0.7843, 0.5888], ["O", 0.7684, 0.9907, 0.6466], ["O", 0.896, 0.942, 0.73], ["O", 0.4857, 0.145, 0.6244], ["O", 0.3655, 0.5228, 0.8773], ["Al", 0.2973, 0.6968, 0.7804], ["Al", 0.8924, 0.231, 0.679], ["O", 0.4365, 0.2354, 0.8327], ["O", 0.552, 0.413, 0.6294], ["O", 0.2399, 0.2611, 0.4975], ["O", 0.9397, 0.7864, 0.8561], ["O", 0.735, 0.4642, 0.9377], ["Al", 0.5923, 0.2035, 0.8403], ["O", 0.2287, 0.5725, 0.7515], ["Al", 0.3015, 0.2517, 0.7524], ["O", 0.2221, 0.7597, 0.8257], ["O", 0.7142, 0.6528, 0.7639], ["O", 0.9077, 0.5698, 0.625], ["O", 0.2344, 0.1569, 0.8886], ["O", 0.5947, 0.5581, 0.4639], ["O", 0.3069, 0.0339, 0.5649], ["Al", 0.6628, 0.1334, 0.9229], ["O", 0.8884, 0.8902, 0.4608], ["O", 0.3996, 0.4006, 0.4585], ["Al", 0.0001, 0.2665, 0.5878], ["Sm", 0.404, 0.876, 0.5378], ["O", 0.0593, 0.9034, 0.5566], ["O", 0.9861, 0.5247, 0.7137], ["Sm", 0.1113, 0.737, 0.5336], ["O", 0.8701, 0.8656, 0.9843], ["O", 0.6634, 0.2694, 0.5747], ["O", 0.3837, 0.3618, 0.9787], ["O", 0.0429, 0.1972, 0.7046], ["O", 0.0969, 0.5774, 0.8664], ["O", 0.7035, 0.8392, 0.8848], ["Al", 0.9879, 0.4653, 0.8517], ["O", 0.1729, 0.9088, 0.8878], ["O", 0.8942, 0.3637, 0.5621], ["O", 0.1508, 0.9153, 0.6736], ["Al", 0.1505, 0.2752, 0.6728], ["Al", 0.9752, 0.0797, 0.7425], ["O", 0.6781, 0.606, 0.6493], ["Al", 0.5229, 0.5545, 0.6513], ["O", 0.402, 0.3715, 0.7652], ["O", 0.125, 0.6589, 0.6635], ["O", 0.1203, 0.6476, 0.4605], ["Al", 0.7116, 0.4658, 0.8825], ["O", 0.6197, 0.8539, 0.8073], ["Al", 0.0539, 0.2704, 0.8108], ["O", 0.052, 0.7748, 0.9532], ["O", 0.5895, 0.073, 0.8761], ["Al", 0.7901, 0.2246, 0.7709], ["O", 0.7659, 0.9913, 0.5481], ["O", 0.044, 0.4286, 0.7985], ["Al", 0.3028, 0.161, 0.8404], ["O", 0.4877, 0.9701, 0.4862], ["Al", 0.6194, 0.6195, 0.5138], ["O", 0.7298, 0.0133, 0.9506], ["Sm", 0.7577, 0.7068, 0.8305], ["Sm", 0.0353, 0.8082, 0.7169], ["O", 0.8124, 0.3646, 0.6704], ["Al", 0.8432, 0.4422, 0.5167], ["O", 0.9623, 0.5179, 0.4926], ["O", 0.2361, 0.959, 0.9578], ["O", 0.317, 0.8313, 0.7506], ["O", 0.456, 0.5622, 0.7018], ["O", 0.269, 0.745, 0.5735], ["Al", 0.0672, 0.7172, 0.8353], ["O", 0.2781, 0.7028, 0.9173], ["Al", 0.3367, 0.149, 0.6013], ["Al", 0.1944, 0.82, 0.9346], ["O", 0.6749, 0.159, 0.7978], ["O", 0.6457, 0.1389, 0.4625], ["O", 0.726, 0.5277, 0.5393], ["Al", 0.5885, 0.9195, 0.857], ["Sm", 0.5568, 0.7601, 0.7523], ["O", 0.3798, 0.9349, 0.6578], ["Al", 0.3471, 0.4787, 0.7289], ["O", 0.4618, 0.8084, 0.9615], ["O", 0.4353, 0.6303, 0.7897], ["Sm", 0.2744, 0.7664, 0.6449], ["O", 0.9947, 0.0684, 0.9094], ["Al", 0.2948, 0.8821, 0.8528], ["O", 0.0745, 0.3822, 0.6412], ["Al", 0.2548, 0.9751, 0.7656], ["Sm", 0.7856, 0.5075, 0.7221], ["Sm", 0.8768, 0.8995, 0.9097], ["O", 0.2397, 0.1584, 0.6471], ["O", 0.1284, 0.1355, 0.9823], ["O", 0.1885, 0.4896, 0.9483], ["O", 0.305, 0.0967, 0.7307], ["Sm", 0.7707, 0.1746, 0.5307], ["O", 0.6049, 0.6354, 0.9769], ["Sm", 0.5694, 0.971, 0.6405], ["Al", 0.2612, 0.3476, 0.5458], ["O", 0.8646, 0.772, 0.6779], ["Al", 0.8107, 0.6923, 0.6339], ["O", 0.2502, 0.3489, 0.7091], ["O", 0.9575, 0.1389, 0.551], ["O", 0.3844, 0.2865, 0.5744], ["O", 0.5645, 0.8735, 0.5788], ["Al", 0.7045, 0.8497, 0.5538], ["O", 0.0305, 0.6811, 0.7814], ["O", 0.9678, 0.2897, 0.955], ["O", 0.1005, 0.9786, 0.7577], ["O", 0.9357, 0.1764, 0.6286], ["O", 0.8447, 0.5211, 0.8572], ["Al", 0.5266, 0.2828, 0.6006], ["O", 0.4427, 0.8538, 0.8689], ["O", 0.7814, 0.2082, 0.8996], ["Sm", 0.4811, 0.6867, 0.9052], ["O", 0.2653, 0.5034, 0.5483], ["O", 0.7822, 0.379, 0.7672], ["O", 0.2499, 0.8197, 0.491], ["Al", 0.2283, 0.5592, 0.9009], ["Al", 0.7825, 0.9063, 0.6937], ["O", 0.8254, 0.155, 0.7213], ["O", 0.9471, 0.1757, 0.7886], ["O", 0.0053, 0.3083, 0.8646], ["Al", 0.0307, 0.5309, 0.6581], ["Al", 0.3641, 0.611, 0.5681], ["O", 0.6165, 0.5896, 0.8649], ["O", 0.5622, 0.2049, 0.9575], ["Sm", 0.9095, 0.984, 0.5974], ["O", 0.3041, 0.0084, 0.8181], ["O", 0.0751, 0.0554, 0.4664], ["Al", 0.072, 0.5398, 0.7597], ["Sm", 0.7524, 0.433, 0.6099], ["O", 0.7946, 0.3245, 0.4813], ["O", 0.4118, 0.6245, 0.6211], ["Al", 0.2647, 0.026, 0.6787], ["Al", 0.9332, 0.2188, 0.9062], ["O", 0.6285, 0.8744, 0.7008], ["Sm", 0.1364, 0.0822, 0.5296], ["O", 0.6999, 0.7621, 0.5031]]}, "structure_after_r2scan": {"lattice_angstrom": [[11.106, 0.0, 0.0], [0.0, 11.106, 0.0], [0.0, 0.0, 31.42]], "sites_fractional": [["Si", 0.9766, 0.9831, 0.4348], ["Ge", 0.2798, 0.2904, 0.4435], ["Si", 0.0208, 0.5327, 0.445], ["Ge", 0.2288, 0.752, 0.4379], ["Si", 0.5378, 0.033, 0.4452], ["Ge", 0.7341, 0.2499, 0.4339], ["Si", 0.4923, 0.4867, 0.4355], ["Ge", 0.7633, 0.7862, 0.4475], ["Si", 0.123, 0.3855, 0.4015], ["Ge", 0.3836, 0.1313, 0.4028], ["Si", 0.1115, 0.8761, 0.3924], ["Ge", 0.3796, 0.6344, 0.3988], ["Si", 0.6126, 0.3754, 0.3905], ["Ge", 0.8763, 0.13, 0.3943], ["Si", 0.6234, 0.8872, 0.3994], ["Ge", 0.8719, 0.6307, 0.4026], ["Si", 0.0077, 0.2556, 0.3543], ["Ge", 0.2507, 0.0047, 0.3552], ["Si", 0.9965, 0.7444, 0.3522], ["Ge", 0.248, 0.5058, 0.3544], ["Si", 0.4972, 0.2435, 0.3512], ["Ge", 0.7477, 0.0018, 0.352], ["Si", 0.5058, 0.7555, 0.3546], ["Ge", 0.7496, 0.5039, 0.354], ["Si", 0.1223, 0.125, 0.3093], ["Ge", 0.3778, 0.375, 0.3093], ["Si", 0.1223, 0.625, 0.3093], ["Ge", 0.3778, 0.875, 0.3093], ["Si", 0.6223, 0.125, 0.3093], ["Ge", 0.8778, 0.375, 0.3093], ["Si", 0.6223, 0.625, 0.3093], ["Ge", 0.8778, 0.875, 0.3093], ["Si", 0.0027, 0.0, 0.2651], ["Ge", 0.2472, 0.25, 0.2651], ["Si", 0.0027, 0.5, 0.2651], ["Ge", 0.2472, 0.75, 0.2651], ["Si", 0.5027, 0.0, 0.2651], ["Ge", 0.7472, 0.25, 0.2651], ["Si", 0.5027, 0.5, 0.2651], ["Ge", 0.7472, 0.75, 0.2651], ["Si", 0.1223, 0.375, 0.2209], ["Ge", 0.3778, 0.125, 0.2209], ["Si", 0.1223, 0.875, 0.2209], ["Ge", 0.3778, 0.625, 0.2209], ["Si", 0.6223, 0.375, 0.2209], ["Ge", 0.8778, 0.125, 0.2209], ["Si", 0.6223, 0.875, 0.2209], ["Ge", 0.8778, 0.625, 0.2209], ["Si", 0.0027, 0.25, 0.1767], ["Ge", 0.2472, 0.0, 0.1767], ["Si", 0.0027, 0.75, 0.1767], ["Ge", 0.2472, 0.5, 0.1767], ["Si", 0.5027, 0.25, 0.1767], ["Ge", 0.7472, 0.0, 0.1767], ["Si", 0.5027, 0.75, 0.1767], ["Ge", 0.7472, 0.5, 0.1767], ["Si", 0.1223, 0.125, 0.1326], ["Ge", 0.3778, 0.375, 0.1326], ["Si", 0.1223, 0.625, 0.1326], ["Ge", 0.3778, 0.875, 0.1326], ["Si", 0.6223, 0.125, 0.1326], ["Ge", 0.8778, 0.375, 0.1326], ["Si", 0.6223, 0.625, 0.1326], ["Ge", 0.8778, 0.875, 0.1326], ["Si", 0.9957, 0.0065, 0.0914], ["Ge", 0.2518, 0.2456, 0.0891], ["Si", 0.0015, 0.5008, 0.0859], ["Ge", 0.2492, 0.7448, 0.0889], ["Si", 0.5062, 0.9975, 0.0886], ["Ge", 0.7467, 0.2518, 0.0862], ["Si", 0.501, 0.4995, 0.0883], ["Ge", 0.7545, 0.7389, 0.0869], ["Si", 0.1234, 0.3682, 0.0456], ["Ge", 0.3923, 0.1289, 0.0439], ["Si", 0.118, 0.8797, 0.0525], ["Ge", 0.3701, 0.6126, 0.0427], ["Si", 0.6182, 0.3782, 0.042], ["Ge", 0.8797, 0.1256, 0.0424], ["Si", 0.6184, 0.8605, 0.0463], ["Ge", 0.8833, 0.6215, 0.0346], ["Si", 0.0244, 0.2339, 0.0004], ["Ge", 0.2272, 0.0236, 0.012], ["Si", 0.0072, 0.7781, 0.0016], ["Ge", 0.2677, 0.4538, 0.9971], ["Si", 0.4951, 0.2643, 0.9963], ["Ge", 0.7706, 0.9623, 0.0063], ["Si", 0.4964, 0.7362, 0.0017], ["Ge", 0.706, 0.5202, 0.9897], ["Al", 0.1731, 0.0308, 0.9138], ["O", 0.1673, 0.242, 0.5737], ["O", 0.6296, 0.3162, 0.8621], ["O", 0.2024, 0.1949, 0.7974], ["O", 0.4867, 0.647, 0.5329], ["Sm", 0.4813, 0.4218, 0.8215], ["O", 0.7938, 0.7528, 0.5932], ["O", 0.7863, 0.0279, 0.653], ["O", 0.8944, 0.9126, 0.7417], ["O", 0.4613, 0.1425, 0.6273], ["O", 0.3744, 0.4901, 0.8754], ["Al", 0.3025, 0.6671, 0.7781], ["Al", 0.8633, 0.1638, 0.6768], ["O", 0.4429, 0.2042, 0.8275], ["O", 0.5555, 0.3907, 0.6338], ["O", 0.2346, 0.2559, 0.496], ["O", 0.9547, 0.7666, 0.861], ["O", 0.7089, 0.4662, 0.9377], ["Al", 0.592, 0.1702, 0.8431], ["O", 0.2192, 0.5441, 0.7544], ["Al", 0.2842, 0.22, 0.7478], ["O", 0.2257, 0.7334, 0.8228], ["O", 0.723, 0.6232, 0.7606], ["O", 0.8877, 0.5544, 0.641], ["O", 0.2467, 0.1363, 0.885], ["O", 0.5989, 0.5453, 0.4629], ["O", 0.3077, 0.0307, 0.5659], ["Al", 0.661, 0.1078, 0.9267], ["O", 0.879, 0.8961, 0.4601], ["O", 0.3958, 0.3987, 0.4593], ["Al", 0.0123, 0.2552, 0.5911], ["Sm", 0.4029, 0.869, 0.5397], ["O", 0.0599, 0.8755, 0.5553], ["O", 0.9833, 0.489, 0.718], ["Sm", 0.1173, 0.6998, 0.5333], ["O", 0.8942, 0.8627, 0.9831], ["O", 0.6612, 0.2419, 0.5781], ["O", 0.3912, 0.3569, 0.9804], ["O", 0.0219, 0.1522, 0.711], ["O", 0.1053, 0.547, 0.8666], ["O", 0.7047, 0.8102, 0.8847], ["Al", 0.9953, 0.435, 0.855], ["O", 0.2014, 0.8857, 0.8913], ["O", 0.9029, 0.3485, 0.563], ["O", 0.1492, 0.8894, 0.6731], ["Al", 0.1081, 0.2318, 0.6713], ["Al", 0.9852, 0.0421, 0.7509], ["O", 0.6622, 0.5953, 0.6599], ["Al", 0.5145, 0.5306, 0.6533], ["O", 0.3878, 0.3398, 0.7576], ["O", 0.1211, 0.6296, 0.6669], ["O", 0.1215, 0.6359, 0.4578], ["Al", 0.7119, 0.4389, 0.8822], ["O", 0.634, 0.8309, 0.8063], ["Al", 0.0531, 0.2378, 0.8134], ["O", 0.1006, 0.7573, 0.9629], ["O", 0.5856, 0.046, 0.8807], ["Al", 0.7828, 0.1779, 0.7753], ["O", 0.7824, 0.965, 0.5536], ["O", 0.0406, 0.3942, 0.801], ["Al", 0.3095, 0.1292, 0.8361], ["O", 0.4873, 0.9661, 0.4858], ["Al", 0.6263, 0.6051, 0.5127], ["O", 0.7152, 0.9813, 0.9544], ["Sm", 0.776, 0.6798, 0.8284], ["Sm", 0.0312, 0.7803, 0.718], ["O", 0.8035, 0.3097, 0.6691], ["Al", 0.8501, 0.426, 0.517], ["O", 0.9675, 0.5062, 0.4927], ["O", 0.2449, 0.963, 0.96], ["O", 0.317, 0.7979, 0.7457], ["O", 0.4097, 0.5416, 0.6955], ["O", 0.2748, 0.7265, 0.5756], ["Al", 0.0749, 0.6895, 0.8384], ["O", 0.2898, 0.6812, 0.9093], ["Al", 0.3132, 0.1564, 0.6002], ["Al", 0.2465, 0.8044, 0.9414], ["O", 0.6808, 0.1047, 0.8059], ["O", 0.6449, 0.1303, 0.4614], ["O", 0.7304, 0.5101, 0.5385], ["Al", 0.5966, 0.8961, 0.856], ["Sm", 0.5687, 0.7434, 0.7497], ["O", 0.3834, 0.9106, 0.6575], ["Al", 0.3156, 0.4436, 0.724], ["O", 0.4109, 0.7912, 0.9648], ["O", 0.4424, 0.6075, 0.7871], ["Sm", 0.2896, 0.7263, 0.652], ["O", 0.0164, 0.0519, 0.9122], ["Al", 0.3052, 0.8481, 0.8522], ["O", 0.0644, 0.3645, 0.6394], ["Al", 0.262, 0.9413, 0.7639], ["Sm", 0.7794, 0.4589, 0.7222], ["Sm", 0.8773, 0.8963, 0.9085], ["O", 0.225, 0.135, 0.648], ["O", 0.1331, 0.1396, 0.9897], ["O", 0.1977, 0.4753, 0.9484], ["O", 0.3006, 0.0653, 0.7287], ["Sm", 0.7762, 0.1506, 0.5321], ["O", 0.5913, 0.6426, 0.9768], ["Sm", 0.5692, 0.9754, 0.6403], ["Al", 0.2637, 0.3404, 0.543], ["O", 0.8636, 0.7993, 0.6733], ["Al", 0.7947, 0.6845, 0.6433], ["O", 0.2136, 0.3165, 0.7085], ["O", 0.9644, 0.1226, 0.5575], ["O", 0.3885, 0.2865, 0.572], ["O", 0.5697, 0.8672, 0.5794], ["Al", 0.7081, 0.8297, 0.5558], ["O", 0.0149, 0.6456, 0.7878], ["O", 0.9682, 0.2796, 0.9566], ["O", 0.107, 0.942, 0.7622], ["O", 0.9807, 0.1579, 0.6352], ["O", 0.852, 0.4876, 0.8615], ["Al", 0.5218, 0.2678, 0.6017], ["O", 0.4548, 0.8255, 0.8669], ["O", 0.7951, 0.1583, 0.9046], ["Sm", 0.4972, 0.6528, 0.9033], ["O", 0.2585, 0.4977, 0.5452], ["O", 0.7585, 0.3312, 0.7706], ["O", 0.2479, 0.8079, 0.4906], ["Al", 0.2394, 0.5356, 0.8996], ["Al", 0.7831, 0.9386, 0.7028], ["O", 0.7972, 0.105, 0.7254], ["O", 0.9421, 0.1422, 0.7932], ["O", 0.0114, 0.2786, 0.8673], ["Al", 0.0256, 0.5048, 0.6628], ["Al", 0.3692, 0.5965, 0.5651], ["O", 0.6243, 0.5565, 0.8577], ["O", 0.5694, 0.195, 0.9602], ["Sm", 0.9284, 0.9486, 0.6043], ["O", 0.3147, 0.9744, 0.8161], ["O", 0.0634, 0.0604, 0.464], ["Al", 0.0647, 0.51, 0.7644], ["Sm", 0.7529, 0.4152, 0.6113], ["O", 0.8003, 0.3101, 0.4818], ["O", 0.4244, 0.5985, 0.6163], ["Al", 0.2631, 0.0007, 0.6754], ["Al", 0.9444, 0.1945, 0.9101], ["O", 0.6346, 0.8846, 0.7016], ["Sm", 0.1348, 0.0593, 0.5282], ["O", 0.7061, 0.7495, 0.5033]]}, "definitions": "The barrier for holes is the channel's valence edge less the insulator's, and that for electrons is the insulator's conduction edge less the channel's. By our own rule, the glass's valence edge passes over one filled level for every 20 anions, which in oxides usually puts it 0.2 to 0.7 eV under the highest, and with nitrogen can put it further. Its conduction edge passes over up to as many empty levels that are spread over fewer than ten atoms.", "run_times": ["r²SCAN and HSE06 on the channel's crystal in our DFT code (8 atoms): 40 s on 16 vCPUs (AMD EPYC).", "melt, quench and vibrations of the glass with PET-MAD, 6 runs (115 atoms): 1,391 to 3,081 s each on 4 vCPUs (AMD EPYC, Intel Xeon).", "r²SCAN relaxation of the glass in our DFT code, 6 runs (115 atoms): 122 to 533 s each on 16 vCPUs (AMD EPYC, Intel Xeon).", "levels of the glass in our DFT code, once with HSE06 and twice with dielectric-dependent PBE0, 6 runs (115 atoms): 347 to 653 s each on 16 vCPUs (Intel Xeon).", "melt and quench of the insulator on the channel with PET-MAD, 10 runs (229 atoms): 768 to 1,662 s each on 16 vCPUs (AMD EPYC, Intel Xeon).", "r²SCAN relaxation of the stack in our DFT code, 10 runs (229 atoms): 138 to 386 s each on 16 vCPUs (AMD EPYC, Intel Xeon)."]}